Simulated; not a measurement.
{"formula": "C9H7I2Mo", "space_group": "P-1", "property": "orbital make-up of the electronic states", "method": {"name": "r²SCAN+rVV10, with Löwdin's projections of the states", "program": "our DFT code", "known_error": "In our tests on 61 crystals, our DFT code and VASP agreed within 0.05 eV on a centre and 1 point on a share nine times in ten, but another choice of orbitals often changes a share by 10 to 60% of itself, and typically moves a centre by 0.1 eV, or by 0.3 for an early metal's d and 0.7 for a metal's p."}, "notes": ["Our DFT code projects the states on free atoms' orbitals, made orthogonal by Löwdin's method, and our own script averages over energy, so counts and shares are approximate.", "A shell's centre is the mean energy of the middle 80% of its filled states, over all its element's atoms, and its marks are the means around their 10% and 90% points. Its count includes its share of the bonds, so a formally empty shell has one too.", "Energies are from the valence-band top, and states are counted down to −12 eV, or −17 for Mo 4d, C 2p and I 5p. A shell may have gaps between its marks, so its centre is a mean and needn't be a level. Weight in a distant band can pull a mark far out, and the centre too.", "The shares of the highest filled and the lowest empty state are means over any states that are degenerate with them. Those within 0.3 eV can differ, since a flatter band nearby can outweigh that state.", "The rest of the states lies in shells that aren't named, such as most elements' outer s, or in no orbital, as between the atoms. Most metals' empty p shells aren't projected on, so their neighbours' counts and shares take in part of that weight.", "These states are calculated without spin–orbit coupling, which would split I 5p."], "caution": "The crystal's structure or ground state is in some doubt; see the notes after the results.", "structure": {"cell": {"a": 7.962, "b": 8.438, "c": 8.625, "alpha": 102.43, "beta": 117.06, "gamma": 92.43}, "sites": [["Mo", "2i", 0.0374, 0.3956, 0.3797], ["C", "2i", 0.0107, 0.8776, 0.8144], ["C", "2i", 0.0544, 0.7635, 0.9239], ["C", "2i", 0.1093, 0.3631, 0.1548], ["C", "2i", 0.1469, 0.0168, 0.8625], ["C", "2i", 0.1785, 0.18, 0.334], ["C", "2i", 0.2362, 0.7887, 0.0775], ["C", "2i", 0.2578, 0.3226, 0.3084], ["C", "2i", 0.3172, 0.0421, 0.0176], ["C", "2i", 0.3624, 0.9275, 0.1234], ["H", "2i", 0.113, 0.1044, 0.7813], ["H", "2i", 0.1263, 0.458, 0.0948], ["H", "2i", 0.254, 0.1159, 0.4348], ["H", "2i", 0.273, 0.7021, 0.1595], ["H", "2i", 0.4053, 0.3813, 0.3824], ["H", "2i", 0.4205, 0.1516, 0.0613], ["H", "2i", 0.5009, 0.9507, 0.2426], ["I", "2i", 0.1901, 0.7344, 0.4902], ["I", "2i", 0.2914, 0.4493, 0.7525]], "relaxed_in": "r²SCAN+rVV10", "starting_structure": "a measured one from the Crystallography Open Database"}, "values": {"filled_shells": {"Mo 4d": {"electrons_per_atom": 5.1, "centre_eV": -2.34, "lower_mark_eV": null, "upper_mark_eV": -0.3}, "C 2p": {"electrons_per_atom": 3.0, "centre_eV": null, "lower_mark_eV": null, "upper_mark_eV": -2.4}, "H 1s": {"electrons_per_atom": 0.7, "centre_eV": -7.25, "lower_mark_eV": -10.9, "upper_mark_eV": -4.5}, "I 5p": {"electrons_per_atom": 5.2, "centre_eV": -2.98, "lower_mark_eV": -4.6, "upper_mark_eV": -1.2}}, "shares_within_0.3_eV_of_the_valence_band_top_percent": {"Mo 4d": 65, "I 5p": 21, "C 2p": 12, "H 1s": 1, "the rest": 2}, "shares_within_0.3_eV_of_the_conduction_band_bottom_percent": {"Mo 4d": 58, "I 5p": 23, "C 2p": 14, "H 1s": 1, "the rest": 4}, "shares_of_the_highest_filled_state_percent": {"Mo 4d": 64, "I 5p": 23, "C 2p": 11, "H 1s": 1, "the rest": 1}, "shares_of_the_lowest_empty_state_percent": {"Mo 4d": 51, "C 2p": 25, "I 5p": 19, "the rest": 5}}, "ground_state": {"method": "r²SCAN+rVV10", "program": "our DFT code", "energy_above_hull_meV_per_atom": 178, "magnetic_order": "none"}, "notes_on_the_results": {"notes": ["Part of C 2p lies far down, among the s bands, which pull its lower mark down to −11.9 eV, and can pull its centre too, which comes out at −6.33 eV, so neither is given as a value.", "Part of Mo 4d lies far down, among the s bands, which pull its lower mark down to −7.1 eV, so that isn't given as a value.", "The remaining notes are on the crystal's structure and ground state.", "In our tests on crystals of molecules, so narrow a gap in r²SCAN+rVV10 was typically 25 to 40% narrower than HSE06's."]}, "run_times": {"this_property": ["Our DFT code, r²SCAN+rVV10 single point with density of states (38 atoms, 48 k-points, 448-point k-mesh for the density of states): 1.9 min on 16 vCPUs (AMD EPYC)."]}}